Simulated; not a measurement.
{"formula": "Sc2Zr2Co2In5", "space_group": "P2/m", "property": "orbital make-up of the electronic states", "method": {"name": "r²SCAN, with Löwdin's projections of the states", "program": "our DFT code", "known_error": "In our tests on 61 crystals, our DFT code and VASP agreed within 0.05 eV on a centre and 1 point on a share nine times in ten, but another choice of orbitals often changes a share by 10 to 60% of itself, and typically moves a centre by 0.1 eV, or by 0.3 for an early metal's d and 0.7 for a metal's p."}, "notes": ["Our DFT code projects the states on free atoms' orbitals, made orthogonal by Löwdin's method, and our own script averages over energy, so counts and shares are approximate.", "A shell's centre is the mean energy of the middle 80% of its filled states, over all its element's atoms, and its marks are the means around their 10% and 90% points. Its count includes its share of the bonds, so a formally empty shell has one too.", "Energies are from the Fermi level, and states are counted down to −12 eV, or −17 for Sc 3d, Zr 4d, In 5s and In 5p. A shell may have gaps between its marks, so its centre is a mean and needn't be a level. Weight in a distant band can pull a mark far out, and the centre too.", "Densities of states are of both spins, and are converged to about 5%, except beside narrow peaks and in dips. Those at the Fermi level are averaged over about 0.1 eV, so beside a steep edge they take in its tail.", "The rest of the states lies in shells that aren't named, such as most elements' outer s, or in no orbital, as between the atoms. Most metals' empty p shells aren't projected on, so their neighbours' counts and shares take in part of that weight.", "The d shell of Sc is wide enough to take in part of the neighbours' states, so its weight in the filled states and at the Fermi level can be too high.", "These states are calculated without spin–orbit coupling, which would split In 5p.", "The remaining notes are on the crystal's structure and ground state.", "r²SCAN can give a metal moments that are too large, or that the real one lacks, and can choose the wrong order."], "structure": {"cell": {"a": 7.441, "b": 3.283, "c": 9.189, "beta": 94.77}, "sites": [["Sc", "2m", 0.3145, 0, 0.1571], ["Zr", "2m", 0.2967, 0, 0.561], ["Co", "2n", 0.4263, 0.5, 0.3673], ["In", "1b", 0, 0.5, 0], ["In", "2n", 0.0439, 0.5, 0.3326], ["In", "2n", 0.3444, 0.5, 0.8574]], "relaxed_in": "r²SCAN", "starting_structure": "a calculated one, made by putting other elements into a structure from the Materials Project or the Crystallography Open Database and relaxing it with the learned potential PET-OMat"}, "values": {"filled_shells": {"Sc 3d": {"electrons_per_atom": 1.9, "centre_eV": -1.7, "lower_mark_eV": -4.7, "upper_mark_eV": -0.3}, "Zr 4d": {"electrons_per_atom": 3.1, "centre_eV": -2.11, "lower_mark_eV": -4.5, "upper_mark_eV": -0.5}, "Co 3d": {"electrons_per_atom": 7.8, "centre_eV": -2.01, "lower_mark_eV": -3.2, "upper_mark_eV": -0.9}, "In 5s": {"electrons_per_atom": 1.1, "centre_eV": -5.76, "lower_mark_eV": -8.3, "upper_mark_eV": -2.2}, "In 5p": {"electrons_per_atom": 2.2, "centre_eV": -2.75, "lower_mark_eV": -6.7, "upper_mark_eV": -0.5}}, "states_at_the_fermi_level_per_eV_per_atom": 0.53, "mean_states_per_eV_per_atom_in_ranges_from_the_fermi_level": {"−1.5 to 0 eV": 0.84, "−0.3 to 0 eV": 0.54, "0 to 0.3 eV": 0.48, "0 to 1.5 eV": 0.53}, "shares_at_the_fermi_level_percent": {"In 5p": 31, "Sc 3d": 24, "Zr 4d": 22, "Co 3d": 13, "In 5s": 3, "the rest": 8}, "states_at_the_fermi_level_per_eV_per_atom_of_its_element": {"Sc 3d": 0.7, "Zr 4d": 0.63, "Co 3d": 0.38, "In 5s": 0.034, "In 5p": 0.36}}, "ground_state": {"method": "r²SCAN", "program": "our DFT code", "energy_above_hull_meV_per_atom": 0, "magnetic_order": "antiferromagnetic"}, "notes_on_the_results": {"notes": ["Within 1.5 eV of the Fermi level the density of states, per eV and atom and averaged over about 0.1 eV, is highest (1.27) at the lower end of that range. Within 1.5 eV of the Fermi level it is lowest (0.43) at +0.40 eV."]}, "run_times": {"this_property": ["Our DFT code, r²SCAN single point with density of states (22 atoms, 165 k-points, 720-point k-mesh for the density of states, spin-polarised): 12 min on 16 vCPUs (AMD EPYC)."]}}